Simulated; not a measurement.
{"property": "hyperfine couplings of a paramagnetic defect, as ESR and ENDOR would see them", "host": "wurtzite GaN", "formula": "GaN", "defect": "In on a site of Ga next to Mn on a site of Ga", "symbol": "In_Ga–Mn_Ga", "charge": 0, "spin_S": "2", "method": "Every coupling is calculated by DFT, and not measured, in the plane-wave PAW program VASP 6.6.1 (a patched build), with the tensors as in Szász, Hornos, Marsman and Gali (Phys. Rev. B 88, 075202). Each is under its method's name: the screened hybrid HSE06; DD-PBE0, an unscreened hybrid with a share of 1/ε∞ = 0.184 of exact exchange (with ε∞ from r²SCAN in our DFT code); the meta-GGA r²SCAN; or the GGA PBEsol. With less exact exchange a trapped carrier tends to spread further. The cell has 156 sites, on r²SCAN's lattice from our DFT code, with the Γ point alone, a cutoff of 405 eV and the PAW files Ga_d_GW, In_d, Mn_pv and N. The starting structure and the spin came from an earlier search over sites, shapes and spins, in r²SCAN and HSE06 in our DFT code. HSE06 relaxed it at that spin, aiming at forces under 0.05 eV/Å. Each method was then made self-consistent at that one structure and spin, from HSE06's orbitals. To show the one k-point's error, which is probably smaller in the hybrids, PBEsol was also run on a 2×2×2 Monkhorst–Pack mesh. The contact term includes VASP's perturbative term for the core's polarisation at Mn and N, which VASP finds with a GGA's potential in every method. It leaves out the frozen core's polarisation at Ga and In. No zero-field splitting is given, since this method can't give one for spins on heavier atoms or on separate anions. The calculation is scalar-relativistic, with no spin–orbit coupling, and so has no g shift and no orbital term. It has no vibrations either. Nuclear spins, moments and abundances are from EasySpin's table, after Stone (IAEA INDC(NDS)-0658 and 0650).", "lab_check": "For transition-metal guests' own nuclei, the method missed its check against 28 measured couplings: HSE06's median error in a coupling's size was 39%, with 8 within 30%. DD-PBE0's was 39%, r²SCAN's 51% and PBEsol's 48%. Even the 16 d³ and d⁵ ions of V to Fe, which have little orbital moment, were all too small in size in HSE06, by 30 to 57%. The 5 d⁷ and d⁸ ions of Co, Ni and Cu, whose orbital term is left out, were all too large, by 15 to 216%. For nuclei other than transition-metal guests' own, the method passed its check against 73 measured couplings of 45 centres: HSE06's median error in a coupling's size was 7%, with 65 within 30%. DD-PBE0's was 7%, r²SCAN's 10% and PBEsol's 19%. HSE06's median error in 16 measured quadrupole couplings' sizes was 8%, and 58 of 71 centres had the point group of their source's model. Signs weren't checked, and many of the measured values were read from abstracts or from others' tables. Another 8 measured centres have no finished calculation.", "known_error": "In tests in HSE06 on a few centres, the largest coupling of the atom with the most spin changed by up to 7% in a cell twice as large (5 centres, in SiC, AlN, Si₃N₄ and HfO₂), by up to 3% with a higher cutoff and finer grids (9 centres), and by under 1% when relaxed further (10). In the first two of those tests, weaker couplings changed by up to 11% and 6%. All of those were at the Γ point. For five more centres in smaller cells of InGaZnO₄, In₂O₃ and ZnO, three of them at a mean-value point, the higher cutoff and finer grids changed none by over 4%. In narrower gaps the spin reaches further, and the errors are larger: for Se⁺ in Si, in PBEsol, 512 sites on a mesh changed the nearest Si's coupling by about 20%, and a weaker one by over a factor of two. Each PAW file was tested on a few small radicals or free ions, against all-electron X2C in PySCF in the same functional, with the coupling's operator by our own code. Each isotope below has VASP's error in a for the worst test with s-like spin, and for the worst with pure p or d spin, whose a comes from polarisation alone, where there was such a test. Those errors are percentages of the all-electron HSE06 value, and a positive one lies on the side away from zero. With p or d spin, much of r²SCAN's and PBEsol's difference from HSE06 in a is this error in the core's treatment, so b and the atoms' spins compare the functionals more fairly. The field gradients weren't tested in that way. Quadrupole couplings of B, Zn, Ga, Ge and In may be somewhat off. Searching 61 defects again, with three times the random moves, found a lower state at 7 of their 183 stable charges (4%).", "definitions": "Couplings are for H = S·A·I, with the state's whole spin S, and include the sign of the isotope's magnetic moment. The isotropic part a is the contact term. The axial part b is half of the dipolar principal value of largest size, so an axial tensor has a + 2b along its axis and a − b across it. At g = 2, 28.0 MHz splits a line by 1 mT. Vzz is the electric field gradient's principal value of largest size, and η is |Vxx − Vyy|/|Vzz|. In the methods other than HSE06, b and Vzz are from the principal values whose axes lie nearest to HSE06's. An atom's spin is the net spin, in electrons, of all the space that is nearer to it than to any other atom, so a vacancy's is shared among its neighbours. The parts by angular momentum are those within its PAW sphere, which misses much of a diffuse orbital and can take in some of a neighbour's. Places are in Å from the defect's middle. They and the axes are in the Cartesian frame of the primitive cell below. A small v is a vacancy.", "notes": ["Spin lies in the d shell of Mn. Except in high-spin d⁵ and octahedral d³, the missing orbital term can change its couplings by up to a factor of three, or even their sign."], "structure_in_HSE06": {"in_words": "One In lies on a 4-fold site of Ga, with 4 N at 2.10 to 2.14 Å. One Mn lies on a 4-fold site of Ga, with 4 N at 1.92 to 2.03 Å. Those two atoms are 3.18 Å apart.", "atoms_as_element_x_y_z_spin": ["In -0.80 -0.46 1.29 0.00", "Mn 0.80 0.46 -1.29 3.80", "N 0.95 0.55 0.62 -0.03", "N 2.39 -0.54 -1.87 0.02", "N 0.73 2.34 -1.88 0.02", "N -0.87 -0.50 -1.91 0.07", "N -0.83 -2.46 0.64 0.00", "N -2.55 0.51 0.64 0.00", "N -0.82 -0.48 3.41 0.00"]}, "spin_on_all_atoms_by_element": {"HSE06": {"Ga": 0.1, "In": 0.0, "Mn": 3.8, "N": 0.1}, "DD-PBE0": {"Ga": 0.11, "In": 0.0, "Mn": 3.74, "N": 0.15}, "r²SCAN": {"Ga": 0.12, "In": 0.01, "Mn": 3.7, "N": 0.18}, "PBEsol": {"Ga": 0.15, "In": 0.01, "Mn": 3.53, "N": 0.31}, "PBEsol on the mesh": {"Ga": 0.15, "In": 0.01, "Mn": 3.53, "N": 0.31}}, "isotopes": {"⁵⁵Mn": {"I": "5/2", "γ/2π_MHz/T": 10.529, "Q_barn": 0.33, "natural_abundance_percent": 100.0, "tests_on_radicals": {"with pure d spin": {"all_electron_a_in_HSE06_MHz": -291, "VASP's_error_percent": {"HSE06": -9, "r²SCAN": 13, "PBEsol": 0}}}}, "¹¹⁵In": {"I": "9/2", "γ/2π_MHz/T": 9.386, "Q_barn": 0.77, "natural_abundance_percent": 95.71, "tests_on_radicals": {"with s-like spin": {"all_electron_a_in_HSE06_MHz": 3007, "VASP's_error_percent": {"HSE06": -3, "r²SCAN": 0, "PBEsol": 1}}, "with pure p spin": {"all_electron_a_in_HSE06_MHz": -489, "VASP's_error_percent": {"HSE06": -3, "r²SCAN": 2, "PBEsol": -2}}, "VASP's_error_in_b_in_HSE06_percent": 0}}, "⁶⁹Ga": {"I": "3/2", "γ/2π_MHz/T": 10.248, "Q_barn": 0.171, "natural_abundance_percent": 60.108, "tests_on_radicals": {"with s-like spin": {"all_electron_a_in_HSE06_MHz": 1783, "VASP's_error_percent": {"HSE06": -1, "r²SCAN": -3, "PBEsol": 0}}, "with pure p spin": {"all_electron_a_in_HSE06_MHz": -310, "VASP's_error_percent": {"HSE06": 22, "r²SCAN": 31, "PBEsol": 5}}, "VASP's_error_in_b_in_HSE06_percent": -2}}, "¹⁴N": {"I": "1", "γ/2π_MHz/T": 3.078, "Q_barn": 0.02044, "natural_abundance_percent": 99.632, "tests_on_radicals": {"with s-like spin": {"all_electron_a_in_HSE06_MHz": 127, "VASP's_error_percent": {"HSE06": 2, "r²SCAN": 13, "PBEsol": 5}}, "with pure p spin": {"all_electron_a_in_HSE06_MHz": 26.2, "VASP's_error_percent": {"HSE06": 6, "r²SCAN": 67, "PBEsol": 22}}, "VASP's_error_in_b_in_HSE06_percent": 3}}}, "about_the_shells": "No symmetry was imposed on the runs. The approximate point group has those of the crystal's operations that keep the nearby atoms within 0.07 Å (0.2 Å in a flexible network, if its bonds match), and the main spins and their couplings within 15%, in HSE06 or on a mesh if one was run. Spins and tensors are averaged over it, since the supercell and its k-point often have less symmetry than the defect. Where they split like nuclei by more than that, the group found is too low. A shell is the nuclei of one element that lie about as far from the defect's middle and whose principal values match within about 5% of the largest, by symmetry or by chance. Its values are their mean, and its place, neighbours and axis are those of one of them. Only the defect's own atoms, those with the most spin and the most strongly coupled are given, and none that lies nearly as close to the defect's image in the next cell. The values are for one frozen structure, whose spin can be gathered on fewer atoms than ESR finds. A real centre that hops or tunnels between like distortions shows their average, and one on another of the host's sites may differ.", "approximate_point_group": "Cs", "shells": [{"nucleus": "⁵⁵Mn", "count": 1, "role": "the defect's own and the one with the most spin in HSE06", "place_Å": "0.80 0.46 -1.29", "neighbours": "4 N at 1.92 to 2.03 Å", "spin_on_each_atom": {"HSE06": 3.798, "DD-PBE0": 3.739, "r²SCAN": 3.697, "PBEsol": 3.53, "PBEsol on the mesh": 3.529}, "spin_in_its_sphere_in_HSE06": {"s": 0.025, "p": 0.055, "d": 3.629}, "isotropic_a_MHz": {"HSE06": -97.4, "DD-PBE0": -95.1, "r²SCAN": -70.6, "PBEsol": -83.5, "PBEsol on the mesh": -83.1}, "core's_part_of_a_in_HSE06_MHz": -234, "axial_b_MHz": {"HSE06": 21.2, "DD-PBE0": 20.8, "r²SCAN": 19.6, "PBEsol": 18.5, "PBEsol on the mesh": 18.4}, "principal_values_in_HSE06_MHz": [-129, -108, -55.0], "axis_of_b_in_HSE06": "0.84 0.49 -0.23", "quadrupole_coupling_eQVzz/h_MHz": {"HSE06": 55.4, "DD-PBE0": 52.0, "r²SCAN": 48.8, "PBEsol": 39.4, "PBEsol on the mesh": 38.5}, "η_in_HSE06": 0.88}, {"nucleus": "¹¹⁵In", "count": 1, "role": "the defect's own", "place_Å": "-0.80 -0.46 1.29", "from_the_nearest_atom_with_the_most_spin_Å": 3.18, "neighbours": "4 N at 2.10 to 2.14 Å", "spin_on_each_atom": {"HSE06": 0.003, "DD-PBE0": 0.004, "r²SCAN": 0.005, "PBEsol": 0.007, "PBEsol on the mesh": 0.007}, "spin_in_its_sphere_in_HSE06": {"s": 0.003, "p": 0.002}, "isotropic_a_MHz": {"HSE06": 19.4, "DD-PBE0": 19.5, "r²SCAN": 23.5, "PBEsol": 23.5, "PBEsol on the mesh": 24.3}, "axial_b_MHz": {"HSE06": 0.6, "DD-PBE0": 0.65, "r²SCAN": 0.62, "PBEsol": 0.87, "PBEsol on the mesh": 0.81}, "principal_values_in_HSE06_MHz": [20.6, 18.9, 18.7], "axis_of_b_in_HSE06": "0.71 0.41 -0.57", "quadrupole_coupling_eQVzz/h_MHz": {"HSE06": -51.9, "DD-PBE0": -51.9, "r²SCAN": -51.1, "PBEsol": -52.0, "PBEsol on the mesh": -52.5}, "η_in_HSE06": 0.89}, {"nucleus": "⁶⁹Ga", "count": 2, "place_Å": "0.80 2.34 1.34", "from_the_nearest_atom_with_the_most_spin_Å": 3.23, "neighbours": "4 N at 1.93 to 1.96 Å", "spin_on_each_atom": {"HSE06": 0.011, "DD-PBE0": 0.011, "r²SCAN": 0.013, "PBEsol": 0.015, "PBEsol on the mesh": 0.015}, "spin_in_its_sphere_in_HSE06": {"s": 0.004, "p": 0.008, "d": 0.001}, "isotropic_a_MHz": {"HSE06": 17.8, "DD-PBE0": 18.7, "r²SCAN": 22.1, "PBEsol": 23.1, "PBEsol on the mesh": 24.0}, "axial_b_MHz": {"HSE06": 1.34, "DD-PBE0": 1.41, "r²SCAN": 1.47, "PBEsol": 1.64, "PBEsol on the mesh": 1.63}, "principal_values_in_HSE06_MHz": [20.5, 16.7, 16.3], "axis_of_b_in_HSE06": "-0.08 0.91 0.41", "quadrupole_coupling_eQVzz/h_MHz": {"HSE06": -6.8, "DD-PBE0": -6.74, "r²SCAN": -6.6, "PBEsol": -6.51, "PBEsol on the mesh": -6.53}, "η_in_HSE06": 0.31}, {"nucleus": "⁶⁹Ga", "count": 2, "place_Å": "3.95 0.43 -1.25", "from_the_nearest_atom_with_the_most_spin_Å": 3.15, "neighbours": "4 N at 1.94 to 1.95 Å", "spin_on_each_atom": {"HSE06": 0.009, "DD-PBE0": 0.01, "r²SCAN": 0.011, "PBEsol": 0.013, "PBEsol on the mesh": 0.013}, "spin_in_its_sphere_in_HSE06": {"s": 0.003, "p": 0.004, "d": 0.002}, "isotropic_a_MHz": {"HSE06": 14.7, "DD-PBE0": 15.5, "r²SCAN": 17.8, "PBEsol": 19.4, "PBEsol on the mesh": 19.6}, "axial_b_MHz": {"HSE06": 0.89, "DD-PBE0": 0.92, "r²SCAN": 0.9, "PBEsol": 0.99, "PBEsol on the mesh": 0.98}, "principal_values_in_HSE06_MHz": [16.5, 14.2, 13.4], "axis_of_b_in_HSE06": "0.90 0.39 0.19", "quadrupole_coupling_eQVzz/h_MHz": {"HSE06": -2.28, "DD-PBE0": -2.34, "r²SCAN": -2.46, "PBEsol": -2.58, "PBEsol on the mesh": -2.58}, "η_in_HSE06": 0.66}, {"nucleus": "⁶⁹Ga", "count": 2, "place_Å": "-0.86 3.22 -1.25", "from_the_nearest_atom_with_the_most_spin_Å": 3.22, "neighbours": "4 N at 1.92 to 1.96 Å", "spin_on_each_atom": {"HSE06": 0.012, "DD-PBE0": 0.013, "r²SCAN": 0.014, "PBEsol": 0.016, "PBEsol on the mesh": 0.016}, "spin_in_its_sphere_in_HSE06": {"s": 0.003, "p": 0.005, "d": 0.003}, "isotropic_a_MHz": {"HSE06": 14.4, "DD-PBE0": 15.4, "r²SCAN": 17.7, "PBEsol": 19.3, "PBEsol on the mesh": 20.5}, "axial_b_MHz": {"HSE06": 1.01, "DD-PBE0": 1.04, "r²SCAN": 1.07, "PBEsol": 1.15, "PBEsol on the mesh": 1.13}, "principal_values_in_HSE06_MHz": [16.4, 13.9, 13.0], "axis_of_b_in_HSE06": "0.80 -0.48 -0.34", "quadrupole_coupling_eQVzz/h_MHz": {"HSE06": 3.26, "DD-PBE0": 3.19, "r²SCAN": 3.19, "PBEsol": 2.9, "PBEsol on the mesh": 2.93}, "η_in_HSE06": 0.67}, {"nucleus": "⁶⁹Ga", "count": 2, "place_Å": "-2.45 0.45 -1.30", "from_the_nearest_atom_with_the_most_spin_Å": 3.26, "neighbours": "4 N at 1.94 Å", "spin_on_each_atom": {"HSE06": 0.007, "DD-PBE0": 0.008, "r²SCAN": 0.008, "PBEsol": 0.011, "PBEsol on the mesh": 0.011}, "spin_in_its_sphere_in_HSE06": {"s": 0.002, "p": 0.003, "d": 0.002}, "isotropic_a_MHz": {"HSE06": 10.3, "DD-PBE0": 11.1, "r²SCAN": 12.8, "PBEsol": 14.4, "PBEsol on the mesh": 15.6}, "axial_b_MHz": {"HSE06": 0.72, "DD-PBE0": 0.74, "r²SCAN": 0.72, "PBEsol": 0.82, "PBEsol on the mesh": 0.81}, "principal_values_in_HSE06_MHz": [11.7, 9.96, 9.16], "axis_of_b_in_HSE06": "0.92 -0.26 -0.29", "quadrupole_coupling_eQVzz/h_MHz": {"HSE06": 5.36, "DD-PBE0": 5.27, "r²SCAN": 5.16, "PBEsol": 4.88, "PBEsol on the mesh": 4.93}, "η_in_HSE06": 0.51}, {"nucleus": "⁶⁹Ga", "count": 2, "place_Å": "2.35 -0.50 -3.84", "from_the_nearest_atom_with_the_most_spin_Å": 3.13, "neighbours": "4 N at 1.94 to 1.96 Å", "spin_on_each_atom": {"HSE06": 0.003, "DD-PBE0": 0.004, "r²SCAN": 0.005, "PBEsol": 0.006, "PBEsol on the mesh": 0.006}, "spin_in_its_sphere_in_HSE06": {"s": 0.002, "p": 0.002}, "isotropic_a_MHz": {"HSE06": 10.0, "DD-PBE0": 10.6, "r²SCAN": 12.4, "PBEsol": 13.2, "PBEsol on the mesh": 13.6}, "axial_b_MHz": {"HSE06": 0.73, "DD-PBE0": 0.74, "r²SCAN": 0.72, "PBEsol": 0.82, "PBEsol on the mesh": 0.82}, "principal_values_in_HSE06_MHz": [11.5, 9.42, 9.16], "axis_of_b_in_HSE06": "-0.44 0.24 0.87", "quadrupole_coupling_eQVzz/h_MHz": {"HSE06": 5.04, "DD-PBE0": 5.11, "r²SCAN": 5.18, "PBEsol": 5.33, "PBEsol on the mesh": 5.38}, "η_in_HSE06": 0.42}, {"nucleus": "¹⁴N", "count": 1, "place_Å": "-0.87 -0.50 -1.91", "from_the_nearest_atom_with_the_most_spin_Å": 2.03, "neighbours": "3 Ga at 1.94 Å and 1 Mn at 2.03 Å", "spin_on_each_atom": {"HSE06": 0.068, "DD-PBE0": 0.073, "r²SCAN": 0.08, "PBEsol": 0.092, "PBEsol on the mesh": 0.089}, "spin_in_its_sphere_in_HSE06": {"s": 0.005, "p": 0.026}, "isotropic_a_MHz": {"HSE06": 3.55, "DD-PBE0": 3.56, "r²SCAN": 4.72, "PBEsol": 3.25, "PBEsol on the mesh": 3.27}, "core's_part_of_a_in_HSE06_MHz": -0.51, "axial_b_MHz": {"HSE06": 0.7, "DD-PBE0": 0.71, "r²SCAN": 0.76, "PBEsol": 0.72, "PBEsol on the mesh": 0.71}, "principal_values_in_HSE06_MHz": [4.95, 3.4, 2.31], "axis_of_b_in_HSE06": "0.72 0.42 0.55", "quadrupole_coupling_eQVzz/h_MHz": {"HSE06": -1.23, "DD-PBE0": -1.19, "r²SCAN": -1.17, "PBEsol": -1.03, "PBEsol on the mesh": -1.01}, "η_in_HSE06": 0.27}], "agreement_between_methods": {"about": "Each is against HSE06. The overlap is 1 − Σ|s − s′|/Σ(|s| + |s′|) over all atoms, and is 1 where their spins are the same. The counts and the mean are over the shells above that have a principal value of 5 MHz or more in HSE06, and the mean is of the changes' sizes, in the principal value whose axis lies nearest to that of HSE06's largest.", "DD-PBE0": {"overlap_of_the_atoms'_spins": 0.99, "shells_with_the_same_sign_of_a": "7 of 7", "same_strongest_shell": true, "mean_change_in_the_largest_principal_value_percent": 5}, "r²SCAN": {"overlap_of_the_atoms'_spins": 0.97, "shells_with_the_same_sign_of_a": "7 of 7", "same_strongest_shell": true, "mean_change_in_the_largest_principal_value_percent": 21}, "PBEsol": {"overlap_of_the_atoms'_spins": 0.93, "shells_with_the_same_sign_of_a": "7 of 7", "same_strongest_shell": true, "mean_change_in_the_largest_principal_value_percent": 28}}, "host_crystal": {"space_group": "P6_3mc", "primitive_cell_Å": ["3.1839 0.0000 0.0000", "-1.5920 2.7574 0.0000", "0.0000 0.0000 5.1846"], "supercell_matrix": [[3, -1, 1], [-2, -3, 2], [1, -2, -2]], "nearest_image_Å": 12.6}, "run_times": ["a rough start in PBEsol or PBEsol+U, an HSE06 relaxation, and the couplings in HSE06 and then in the three other methods, and in PBEsol on a mesh, in VASP (156 atoms): 8,305 s on 32 vCPUs (AMD EPYC)."]}